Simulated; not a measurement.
{"formula": "Mg(NH3)2Cl2", "space_group": "C2/m", "property": "point defect", "of": {"defect": "Cl vacancy"}, "method": {"name": "DD-RSH-CAM supercell at one k-point, with the atoms held where r²SCAN+rVV10 left them after a search in PBEsol, and corrected for its size", "program": "VASP 6.6.1, with our DFT code for the band gap and the permittivities, and pydefect 0.10.1 for the correction", "known_error": "Seven anion vacancies' levels were 0.2 eV from measured ones on average."}, "notes": ["Charges from +1 to −1 were calculated, in a supercell of 88 atoms whose images lie 10.9 Å apart. There, at one mean-value k-point, away from Γ, VASP relaxed seven defect structures with PBEsol, and then, with r²SCAN+rVV10, the best at each charge that the defect held. A relaxation stops, often at its first step in the second functional, once it is predicted to gain under 4 meV more in the first or 8 meV in the second, and that gain is counted. One that runs out of steps may have up to 50 meV left. The size correction (after Kumagai and Oba) uses a static permittivity of 4.0 to 5.5 by axis.", "The remaining notes are on the crystal's structure and ground state.", "The gap in r²SCAN+rVV10 is typically 20 to 30% too narrow, by our tests."], "caution": "Some of these results are doubtful; see the notes after them.", "structure": {"cell": {"a": 8.066, "b": 8.049, "c": 3.724, "beta": 90.97}, "sites": [["Mg", "2a", 0, 0, 0], ["N", "4i", 0.2654, 0, 0.0079], ["H", "4i", 0.316, 0, 0.7599], ["H", "8j", 0.1851, 0.3989, 0.8645], ["Cl", "4h", 0, 0.2162, 0.5]], "relaxed_in": "r²SCAN+rVV10", "starting_structure": "a calculated one from the Materials Project"}, "values": {"host_band_gap_eV": 8.67, "stable_charges": [1, 0, -1], "transition_levels": [{"charges": "+1/0", "above_valence_band_eV": 6.4, "below_conduction_band_eV": 2.27}, {"charges": "0/-1", "above_valence_band_eV": 7.07, "below_conduction_band_eV": 1.6}]}, "ground_state": {"method": "r²SCAN+rVV10", "program": "our DFT code", "energy_above_hull_meV_per_atom": 0, "magnetic_order": "none"}, "notes_on_the_results": {"notes": ["The perfect crystal gains by a distortion that a defect or a carrier set off in another calculation, so it is probably unstable at 0 K, and these numbers are for the undistorted form.", "VASP then ran DD-RSH-CAM on three of the defect's structures and on the perfect cell, with the atoms held. Those are the states that were stable in r²SCAN or might become so, and the hybrid hasn't tested any other charge. The valence-band top is the perfect cell's highest level, moved by r²SCAN's step from its k-point to the true top, and the gap of 8.7 eV is DD-RSH-CAM's by our DFT code. DD-RSH-CAM's share of exact exchange falls from 100% at short range to 39% at long range, which is the inverse of the crystal's electronic permittivity, and is half way between at 0.4 Å.", "As the Fermi level rises through the gap, the defect's charge goes from +1 to 0, then −1. (+1/0) lies 6.40 eV above the valence-band top and 2.27 eV below the conduction-band bottom. (0/−1) lies 7.07 eV above the valence-band top and 1.60 eV below the conduction-band bottom.", "Counting from the valence-band top, the study from r²SCAN+rVV10's energies, in HSE06's gap of 6.4 eV, has (+1/0) at 4.69 eV; (0/−1) at 5.57 eV. That puts (+1/0) 1.68 eV and (0/−1) 0.80 eV below HSE06's conduction-band bottom.", "At a charge of +1, its 4 nearest H (at first 2.48 to 2.90 Å away) move about 0.05 Å outwards, and its 2 nearest Mg (at first 2.55 Å away) move about 0.3 Å outwards. At a charge of 0, with one unpaired electron and 43% of the atoms' spin on two Mg and one Cl, its 4 nearest H (at first 2.48 to 2.90 Å away) move by under 0.05 Å on average, and its 2 nearest Mg (at first 2.55 Å away) move by under 0.05 Å on average. At a charge of −1, its 4 nearest H (at first 2.48 to 2.90 Å away) move by up to 0.4 Å inwards, and its 2 nearest Mg (at first 2.55 Å away) move about 0.75 Å inwards.", "The remaining notes are on the crystal's structure and ground state.", "The crystal's relaxation began in space group C2 with 11 atoms in the primitive cell, and ended within 0.03 Å of the higher symmetry of space group C2/m."]}, "run_times": {"this_property": ["Our DFT code, r²SCAN DFPT permittivity and Born charges with their ground state (11 atoms, 72 k-points, further k-points of its own for the field's response): 7 s on 16 vCPUs (Intel Xeon).", "Our DFT code, RPA@r²SCAN dielectric matrix at one q-point with its ground state (11 atoms, 4 k-points, 1,085 empty bands, 150 eV screening cutoff): 17 s on 16 vCPUs (Intel Xeon).", "Our DFT code, DD-RSH-CAM single point (11 atoms, 54 k-points): 14 s on 16 vCPUs (Intel Xeon).", "Our DFT code, r²SCAN single point, 2 runs (11 atoms): 6 s (72 k-points) and 12 s (320 k-points) on 4 vCPUs (Intel Xeon).", "Our DFT code, r²SCAN single point with band energies, 3 runs (11 atoms): from 7 s (72 k-points, bands at 5 k-points) to 11 s (72 k-points, bands at 151 k-points) on 4 vCPUs (Intel Xeon), summing to 27 s.", "Our DFT code, HSE06 single point (11 atoms, 54 k-points): 15 s on 16 vCPUs (Intel Xeon).", "Our DFT code, r²SCAN DFPT Γ-point phonons, permittivity and Born charges with their ground state (11 atoms, 72 k-points, further k-points of its own for the field's response): 19 s on 16 vCPUs (Intel Xeon).", "pydefect, finite-size charge corrections, 8 runs: 2 to 3 s each on 4 vCPUs, summing to 17 s.", "Its runs, timed or not, include those on the perfect crystal, and the semilocal search for the defect's structures."]}}